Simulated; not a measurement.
{"material": "amorphous SiO₂/largely crystalline HfO₂ with an oxide layer of 50% Eu and 50% Zr", "family": "dipole layers between amorphous silica and largely crystalline hafnia", "design": {"dopant": "Zr", "codopant": "Eu", "share": 50}, "added_cations_1e14_per_cm2": {"Eu": 3.63, "Zr": 3.63}, "method": "Learned potentials made this structure. NEP89 quenched the two films, and PET-MAD relaxed them, and then, with every mass set to 25 u, melted the middle of the stack at 5000 K, held it at 3200 K for 4.5 ps, cooled it to 1400 K in 9 ps and then to 100 K, and relaxed it. r²SCAN in VASP at 420 eV (PAW, Γ point, dipole correction) then relaxed it for up to 12 steps, towards 0.12 eV/Å. Atoms tagged 0 stayed where the potentials put them, and those tagged 2 moved as one body. A threshold shift is the vacuum step of a blank, which is the same stack with a layer of HfO₂, less this stack's. The learned potential is poor for open 4f shells, so it melted Y in place of Eu, and only the DFT relaxation tells the two apart. There Eu is trivalent, with its 4f electrons held in the core, so their levels are left out of the gap. Our DFT code has no PAW file of Eu, Gd or Yb with 4f in the core, so VASP calculated these cells. The undoped ones are our DFT code's.", "check_against_measurements": "This method missed its check: for six elements, differences between mean shifts were 0.32 V off, where 0.25 was allowed and predicting no change gives 0.44. That supports a large change's direction, and not its size. The other quantities are unchecked. No measured shift was compared for Eu. No measured shift was compared for Zr.", "limits": "There is no silicon channel, gate metal or fixed charge, and the layer was put at the interface by hand. The potentials have no explicit long-range electrostatics. PET-MAD's energies favour large dipoles more than r²SCAN's do, so it probably exaggerates differences between layers. The slab's free faces can set its gap. The melt's height is fixed by an assumed volume for each oxide, which the added thickness mostly repeats.", "note": "This is one small glass. Its step scatters from glass to glass by 0.6 to 1.2 V, depending on the layer, so only the mean of many is a prediction. A state's shares are of its weight inside VASP's PAW spheres, and another division would give other shares.", "zero_of_the_shifts": "The blank only adds HfO₂ to HfO₂, which should shift nothing, yet its vacuum step lies 0.26 ± 0.05 V from that of the stack with no layer, for an unknown cause. So the zero of these shifts is unsure by about that much, and those from the blank were mostly more negative than the measured ones.", "threshold_shift_of_all_cells_V": {"mean": -0.274, "standard_error": 0.07, "cells": 127, "mean_from_the_stack_with_no_layer": -0.013}, "r2SCAN": {"vacuum_step_hafnia_less_silica_eV": -0.275, "slab_gap_eV": 4.011, "highest_filled_state_shares": {"Si": 0.0, "O": 0.94, "Hf": 0.06, "Zr": 0.0, "Eu": 0.0}, "lowest_empty_state_shares": {"Si": 0.01, "O": 0.1, "Hf": 0.09, "Zr": 0.78, "Eu": 0.02}, "threshold_shift_V": -0.973, "largest_force_left_eV_per_angstrom": 0.356, "dopants": {"Eu": {"effective_coordination_number": 4.78, "oxygen_bond_angstrom": 2.292, "share_of_its_oxygens_on_Si": 0.43, "share_of_its_oxygens_on_Hf": 0.52}, "Zr": {"effective_coordination_number": 4.9, "oxygen_bond_angstrom": 2.061, "share_of_its_oxygens_on_Si": 0.53, "share_of_its_oxygens_on_Hf": 0.58}}, "Si_O_Si_bridges": 38, "oxygens_on_one_Si": 20, "O_O_bonds": 0}, "structure_from_the_learned_potentials": {"cell_angstrom": [10.5, 10.5, 29.0], "elements": "Si O O O O O O Si O Si O O Si O Si Si O O O O O O O Si O Si Si Si O Si O O Si O Si O O O Si Si O O O O O O Si Si O O O O O O Si Si O O O O O Si Si O O O O Si O Si O Si Hf O O Hf O O Hf Hf Hf O O Hf O O Hf O O O O O O Hf Hf O O Hf O O O O O O O O Hf O O Hf O O Hf Hf O O Hf O O O O O O Hf O Hf O O O Hf O O O Hf Hf Hf Hf O O O O O Hf Hf Zr O Zr O O O O Zr O O O O O Eu Eu Eu Eu Zr O O O O", "tags": "1110101010101110100110010101011000111110100101100001110011010011010000012111122211122211212122121112111211122212212212112221211112122121212122221111111111111111111111", "positions_angstrom": [[8.327, 5.427, 15.457], [1.905, 0.196, 11.099], [2.066, 4.23, 16.357], [4.388, 4.452, 6.044], [3.247, 8.491, 11.462], [7.135, 4.186, 5.977], [2.363, 9.75, 15.951], [8.097, 5.47, 6.352], [7.661, 2.201, 18.172], [2.338, 1.19, 5.788], [6.51, 1.204, 9.778], [5.652, 2.505, 7.421], [5.891, 7.662, 9.581], [7.242, 6.762, 9.686], [2.998, 4.221, 15.016], [0.326, 8.301, 8.413], [8.616, 8.116, 12.078], [5.387, 7.601, 8.021], [7.51, 8.94, 6.955], [7.659, 0.1, 11.935], [3.636, 2.745, 14.739], [2.685, 3.723, 7.756], [7.8, 0.941, 7.545], [4.312, 6.744, 14.689], [9.202, 10.196, 5.399], [6.284, 0.099, 10.945], [0.176, 9.542, 5.731], [3.748, 6.962, 11.677], [9.549, 5.746, 5.651], [2.443, 1.672, 10.777], [10.126, 6.039, 11.422], [5.148, 8.707, 5.76], [6.307, 1.23, 8.193], [0.181, 9.492, 7.345], [1.875, 9.098, 10.856], [7.147, 9.054, 14.088], [9.708, 8.076, 9.583], [4.989, 6.768, 10.618], [7.361, 5.201, 9.089], [5.132, 10.328, 6.016], [7.687, 5.36, 14.006], [1.743, 5.409, 5.816], [5.978, 4.854, 8.258], [4.654, 6.9, 13.104], [0.517, 6.892, 7.623], [3.456, 1.707, 9.475], [2.939, 0.329, 19.073], [0.481, 6.482, 6.049], [0.49, 7.967, 5.263], [2.345, 2.781, 5.33], [3.814, 0.568, 5.47], [6.114, 9.13, 10.247], [1.674, 8.698, 9.289], [4.335, 5.173, 15.094], [2.765, 4.144, 6.186], [6.256, 7.944, 6.691], [7.582, 4.35, 10.402], [6.97, 9.018, 17.854], [8.501, 5.274, 7.928], [5.098, 0.63, 11.867], [6.557, 0.323, 5.353], [7.849, 10.387, 6.284], [8.25, 9.403, 12.993], [0.637, 8.515, 11.716], [1.267, 0.123, 5.158], [1.29, 2.558, 9.843], [5.297, 0.058, 7.642], [2.272, 2.344, 8.501], [1.971, 1.234, 7.372], [5.749, 4.013, 6.867], [7.004, 6.656, 6.072], [9.903, 7.592, 11.165], [9.817, 2.237, 23.406], [2.824, 7.251, 15.094], [1.668, 6.896, 17.441], [0.41, 10.111, 15.373], [9.878, 0.636, 19.583], [3.419, 3.986, 23.833], [1.976, 7.485, 22.311], [4.567, 5.734, 23.399], [8.386, 0.159, 18.271], [7.812, 4.198, 16.45], [4.519, 7.528, 18.876], [9.815, 5.736, 23.415], [5.817, 5.735, 21.814], [5.859, 0.484, 23.78], [0.307, 3.121, 15.987], [6.941, 4.008, 20.171], [8.667, 7.488, 23.842], [7.438, 0.433, 16.327], [8.67, 0.493, 23.841], [1.795, 0.602, 20.228], [8.668, 3.985, 23.836], [4.565, 9.232, 23.405], [0.535, 9.292, 19.759], [0.566, 9.23, 21.83], [1.852, 4.795, 13.994], [8.346, 4.113, 18.683], [0.194, 8.124, 15.086], [0.61, 3.988, 23.779], [9.364, 8.652, 18.967], [5.185, 2.196, 16.984], [9.187, 2.2, 15.189], [3.094, 9.233, 22.017], [6.864, 5.662, 18.314], [1.503, 7.573, 20.243], [3.479, 1.075, 16.137], [8.346, 2.238, 22.017], [0.61, 0.486, 23.779], [7.232, 7.487, 22.308], [10.327, 3.068, 17.847], [3.418, 7.484, 23.832], [9.817, 9.236, 23.416], [5.472, 5.759, 19.715], [8.345, 9.239, 22.03], [3.091, 5.735, 22.016], [6.087, 9.57, 15.743], [0.573, 2.235, 21.824], [4.433, 4.232, 19.325], [7.044, 0.224, 19.939], [0.565, 5.739, 21.828], [3.097, 2.234, 22.023], [5.859, 3.991, 23.78], [6.94, 2.355, 16.096], [3.419, 0.483, 23.836], [5.74, 9.17, 19.58], [1.832, 3.834, 20.168], [9.495, 5.851, 18.483], [4.908, 0.392, 14.834], [7.233, 0.488, 22.313], [6.938, 7.562, 20.134], [8.344, 5.738, 22.026], [5.858, 7.481, 23.775], [8.086, 7.258, 18.169], [7.23, 3.988, 22.308], [0.465, 2.419, 19.739], [4.565, 2.235, 23.412], [2.268, 9.421, 18.573], [5.819, 2.241, 21.829], [9.639, 3.797, 20.153], [0.609, 7.487, 23.789], [5.82, 9.231, 21.822], [1.981, 3.984, 22.307], [1.982, 0.484, 22.309], [4.819, 2.255, 13.043], [1.404, 1.523, 15.453], [1.0, 6.466, 15.595], [2.814, 2.529, 12.064], [9.979, 5.038, 15.424], [5.373, 3.9, 12.327], [5.116, 7.682, 15.752], [3.295, 8.224, 17.123], [9.475, 10.33, 13.649], [6.784, 2.278, 14.015], [4.375, 0.288, 19.792], [2.65, 5.866, 11.505], [2.747, 1.524, 18.038], [6.777, 5.458, 12.068], [1.069, 4.446, 11.888], [0.917, 5.669, 19.48], [5.498, 2.369, 19.396], [8.716, 1.838, 13.307], [9.959, 2.982, 12.52], [9.976, 10.34, 16.988], [4.556, 9.896, 17.267], [8.215, 6.86, 16.208]]}, "structure_after_r2SCAN": {"cell_angstrom": [10.5, 10.5, 29.0], "elements": "Si O O O O O O Si O Si O O Si O Si Si O O O O O O O Si O Si Si Si O Si O O Si O Si O O O Si Si O O O O O O Si Si O O O O O O Si Si O O O O O Si Si O O O O Si O Si O Si Hf O O Hf O O Hf Hf Hf O O Hf O O Hf O O O O O O Hf Hf O O Hf O O O O O O O O Hf O O Hf O O Hf Hf O O Hf O O O O O O Hf O Hf O O O Hf O O O Hf Hf Hf Hf O O O O O Hf Hf Zr O Zr O O O O Zr O O O O O Eu Eu Eu Eu Zr O O O O", "tags": "1110101010101110100110010101011000111110100101100001110011010011010000012111122211122211212122121112111211122212212212112221211112122121212122221111111111111111111111", "positions_angstrom": [[7.942, 5.319, 15.371], [1.739, 0.146, 11.029], [1.648, 4.135, 16.204], [4.388, 4.452, 6.044], [3.096, 8.445, 11.522], [7.135, 4.186, 5.977], [1.95, 9.649, 15.756], [8.097, 5.47, 6.352], [7.211, 2.07, 17.996], [2.338, 1.19, 5.788], [6.427, 1.179, 9.778], [5.652, 2.505, 7.421], [5.806, 7.619, 9.587], [7.147, 6.701, 9.742], [2.614, 4.122, 14.898], [0.326, 8.301, 8.413], [8.425, 8.147, 11.985], [5.387, 7.601, 8.021], [7.51, 8.94, 6.955], [7.386, 0.081, 11.931], [3.214, 2.636, 14.625], [2.685, 3.723, 7.756], [7.8, 0.941, 7.545], [3.968, 6.612, 14.585], [9.202, 10.196, 5.399], [6.065, 0.069, 10.904], [0.176, 9.542, 5.731], [3.545, 6.887, 11.585], [9.549, 5.746, 5.651], [2.289, 1.614, 10.742], [9.887, 6.05, 11.314], [5.148, 8.707, 5.76], [6.307, 1.23, 8.193], [0.181, 9.492, 7.345], [1.747, 9.046, 10.877], [6.804, 8.947, 13.974], [9.63, 8.12, 9.512], [4.813, 6.745, 10.543], [7.363, 5.169, 9.09], [5.132, 10.328, 6.016], [7.371, 5.21, 13.895], [1.743, 5.409, 5.816], [5.978, 4.854, 8.258], [4.4, 6.713, 13.016], [0.517, 6.892, 7.623], [3.393, 1.692, 9.512], [2.367, 0.177, 18.904], [0.481, 6.482, 6.049], [0.49, 7.967, 5.263], [2.345, 2.781, 5.33], [3.814, 0.568, 5.47], [5.978, 9.09, 10.232], [1.655, 8.628, 9.305], [3.962, 5.051, 15.019], [2.765, 4.144, 6.186], [6.256, 7.944, 6.691], [7.559, 4.247, 10.352], [6.44, 8.877, 17.635], [8.501, 5.274, 7.928], [4.808, 0.571, 11.737], [6.557, 0.323, 5.353], [7.849, 10.387, 6.284], [7.959, 9.351, 12.955], [0.473, 8.484, 11.688], [1.267, 0.123, 5.158], [1.193, 2.523, 9.76], [5.297, 0.058, 7.642], [2.272, 2.344, 8.501], [1.971, 1.234, 7.372], [5.749, 4.013, 6.867], [7.004, 6.656, 6.072], [9.714, 7.614, 11.099], [9.146, 2.091, 23.179], [2.471, 7.161, 14.895], [1.167, 6.816, 17.163], [0.006, 10.024, 15.32], [9.263, 0.483, 19.455], [2.748, 3.839, 23.606], [1.306, 7.338, 22.084], [3.897, 5.588, 23.172], [7.839, -0.009, 18.121], [7.377, 4.094, 16.323], [3.948, 7.422, 18.649], [9.144, 5.59, 23.188], [5.146, 5.589, 21.587], [5.188, 0.338, 23.553], [-0.096, 3.039, 15.872], [6.242, 3.906, 19.942], [7.997, 7.341, 23.614], [7.034, 0.297, 16.157], [8.0, 0.347, 23.614], [1.171, 0.471, 19.986], [7.998, 3.838, 23.609], [3.895, 9.085, 23.178], [-0.054, 9.156, 19.523], [-0.104, 9.083, 21.602], [1.528, 4.765, 13.838], [7.728, 4.008, 18.537], [-0.232, 8.057, 14.83], [-0.061, 3.841, 23.552], [8.741, 8.521, 18.834], [4.758, 2.076, 16.772], [8.776, 2.119, 15.13], [2.424, 9.087, 21.79], [6.269, 5.551, 18.089], [0.892, 7.455, 20.013], [3.067, 0.948, 15.974], [7.675, 2.091, 21.79], [-0.06, 0.34, 23.552], [6.561, 7.34, 22.081], [9.885, 3.02, 17.699], [2.748, 7.338, 23.605], [9.147, 9.089, 23.189], [4.879, 5.638, 19.491], [7.674, 9.092, 21.803], [2.42, 5.588, 21.789], [5.677, 9.444, 15.605], [-0.097, 2.089, 21.597], [3.743, 4.213, 19.017], [6.445, 0.073, 19.706], [-0.106, 5.593, 21.6], [2.427, 2.087, 21.796], [5.189, 3.845, 23.553], [6.559, 2.23, 15.989], [2.749, 0.336, 23.609], [5.153, 9.057, 19.368], [1.204, 3.619, 19.984], [8.889, 5.715, 18.349], [4.504, 0.276, 14.672], [6.562, 0.341, 22.086], [6.308, 7.421, 19.921], [7.673, 5.591, 21.799], [5.188, 7.335, 23.548], [7.509, 7.119, 18.021], [6.559, 3.841, 22.08], [-0.218, 2.27, 19.578], [3.895, 2.088, 23.185], [1.718, 9.292, 18.343], [5.149, 2.095, 21.602], [8.955, 3.621, 19.998], [-0.062, 7.34, 23.562], [5.149, 9.084, 21.595], [1.31, 3.838, 22.08], [1.312, 0.337, 22.082], [4.502, 2.133, 13.008], [0.967, 1.418, 15.355], [0.6, 6.402, 15.297], [2.549, 2.456, 12.05], [9.588, 4.949, 15.334], [5.063, 3.746, 12.188], [4.749, 7.571, 15.628], [2.829, 8.112, 16.941], [9.135, 10.305, 13.636], [6.433, 2.187, 13.922], [3.766, 0.079, 19.674], [2.428, 5.831, 11.306], [2.391, 1.4, 17.878], [6.478, 5.332, 11.97], [0.788, 4.37, 11.697], [0.43, 5.502, 19.164], [4.753, 2.27, 19.146], [8.377, 1.799, 13.228], [9.709, 2.89, 12.49], [9.575, 10.149, 16.957], [4.114, 9.789, 17.098], [7.762, 6.765, 16.067]]}, "run_times": ["melt and quench of 2 cells with the learned potential PET-MAD, 64 runs (166 atoms): 3,130 to 5,239 s each on 4 vCPUs (AMD EPYC, Intel Xeon).", "r²SCAN relaxation in VASP, 128 runs (166 atoms): 823 to 12,157 s each on 16 vCPUs (AMD EPYC, Intel Xeon).", "HSE06 single point in VASP, 4 runs (166 atoms): 1,653 to 2,322 s each on 16 vCPUs (AMD EPYC, Intel Xeon)."]}